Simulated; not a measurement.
{"formula": "YBiS3", "space_group": "P2_1/m", "property": "Seebeck coefficient against doping and temperature", "of": {"carriers": "electrons"}, "method": {"name": "Boltzmann equation at a constant relaxation time, on HSE06's bands with spin–orbit coupling, as our own script fitted them to its levels and r²SCAN's", "program": "The DFT code and BoltzTraP2 26.3.1", "known_error": "In our only tests with gaps over 1 eV in r²SCAN, on three oxides and TiCoSb, whose gaps reach 2.2 eV, it fell short of all 14 measured coefficients, typically by a third. Our checks add no k-points between the lines that a note describes, so a value can occasionally be off by several times what they show, above all where many bands cross near an edge, as in a supercell."}, "notes": ["Each mass is that of one parabolic band with as many electrons and the same conductivity or Seebeck coefficient.", "While one sign of carrier conducts, the coefficient depends on how the relaxation time changes with energy, and not on its length. The second set of values has scattering in proportion to the density of states, which in doped crystals missed measurements by more, nearly always falling short, and sometimes had the wrong sign.", "The highest power factor is sought among the dopings of 10¹⁷ to 10²¹ per cm³ that give the coefficient the carriers' own sign, and leave the Fermi level within 0.5 eV of the gap.", "Doping only moves the Fermi level in the static crystal's bands, which is crude at 10²¹ per cm³. Phonon drag and polarons are left out, and whether the crystal can be so doped or so heated isn't calculated.", "The remaining notes are on the crystal's structure and ground state.", "Without spin–orbit coupling, the gap in r²SCAN+rVV10 of a compound of Pb, Bi or Po can be far wider than the real one, as it is in PbTe and Bi₂Te₃.", "With spin–orbit coupling a gap in r²SCAN+rVV10 is usually too narrow, so it needn't be nearer the real one than the gap without."], "caution": "Some of these results are doubtful; see the notes after them.", "structure": {"cell": {"a": 7.118, "b": 3.995, "c": 9.071, "beta": 90.48}, "sites": [["Y", "2e", 0.0751, 0.25, 0.1959], ["Bi", "2e", 0.4149, 0.25, 0.8017], ["S", "2e", 0.096, 0.25, 0.6577], ["S", "2e", 0.4174, 0.25, 0.3399], ["S", "2e", 0.7824, 0.25, 0.9899]], "relaxed_in": "r²SCAN+rVV10", "starting_structure": "a calculated one from the Alexandria database"}, "values": {"net_doping_per_cm3": [1e+18, 1e+19, 1e+20, 1e+21], "seebeck_coefficient_microvolt_per_K": {"300 K": [-578, -380, -190, -48], "600 K": [-659, -460, -265, -86], "900 K": [-700, -501, -304, -114]}, "seebeck_coefficient_with_scattering_by_density_of_states_microvolt_per_K": {"300 K": [-542, -345, -165, -33], "600 K": [-635, -437, -244, -69], "900 K": [-678, -480, -284, -97]}, "seebeck_coefficient_by_axis_microvolt_per_K": {"best conducting": {"300 K": [-576, -379, -190, -54], "600 K": [-664, -466, -272, -97], "900 K": [-709, -511, -314, -125]}, "second": {"300 K": [-589, -391, -198, -31], "600 K": [-650, -451, -253, -52], "900 K": [-675, -477, -278, -72]}, "third": {"300 K": [-522, -323, -124, null], "600 K": [-579, -380, -182, null], "900 K": [null, null, null, null]}}, "conductivity_over_relaxation_time_1e18_per_ohm_m_s": {"300 K": [0.028, 0.28, 2.6, 24], "600 K": [0.025, 0.25, 2.4, 23], "900 K": [0.024, 0.23, 2.3, 22]}, "conductivity_over_relaxation_time_by_axis_1e18_per_ohm_m_s": {"best conducting": {"300 K": [0.059, 0.58, 5.4, 53], "600 K": [0.053, 0.53, 5.2, 52], "900 K": [0.052, 0.52, 5.1, 51]}, "second": {"300 K": [0.023, 0.23, 2.2, 18], "600 K": [0.021, 0.21, 2.0, 16], "900 K": [0.018, 0.18, 1.8, 13]}, "third": {"300 K": [0.0029, 0.028, 0.22, null], "600 K": [0.0015, 0.015, 0.13, null], "900 K": [null, null, null, null]}}, "undoped_seebeck_coefficient_microvolt_per_K": {"900 K": 100}, "undoped_seebeck_coefficient_with_scattering_by_density_of_states_microvolt_per_K": {"900 K": 572}, "undoped_seebeck_coefficient_by_axis_microvolt_per_K": {"best conducting": {"900 K": -495}, "second": {"900 K": 491}, "third": {"900 K": 1038}}, "undoped_conductivity_over_relaxation_time_1e18_per_ohm_m_s": {"900 K": 9.2e-05}, "undoped_conductivity_over_relaxation_time_by_axis_1e18_per_ohm_m_s": {"best conducting": {"900 K": 0.00013}, "second": {"900 K": 0.00011}, "third": {"900 K": 3.5e-05}}, "undoped_carriers_of_each_sign_per_cm3": {"900 K": 1700000000000000.0}, "fermi_level_above_the_conduction_band_bottom_eV": {"300 K": [-0.11, -0.05, 0.01, 0.18], "600 K": [-0.28, -0.16, -0.03, 0.17], "900 K": [-0.46, -0.28, -0.1, 0.16]}, "conductivity_mass_in_electron_masses": {"300 K": [1.0, 1.0, 1.1, 1.2], "600 K": [1.1, 1.1, 1.2, 1.2], "900 K": [1.2, 1.2, 1.2, 1.3]}, "seebeck_mass_in_electron_masses": {"300 K": [1.9, 1.9, 1.9, 1.6], "600 K": [1.8, 1.8, 1.8, 1.5], "900 K": [1.6, 1.6, 1.6, 1.4]}, "highest_power_factor_over_relaxation_time_1e10_W_per_m_K2_s": {"300 K": 9.8, "600 K": 22, "900 K": 32}, "doping_at_that_power_factor_per_cm3": {"300 K": 2e+20, "600 K": 4e+20, "900 K": 5e+20}, "seebeck_coefficient_at_that_power_factor_microvolt_per_K": {"300 K": -156, "600 K": -157, "900 K": -169}, "gap_of_these_bands_eV": 1.83}, "ground_state": {"method": "r²SCAN+rVV10", "program": "dft", "energy_above_hull_meV_per_atom": 53, "magnetic_order": "none"}, "notes_on_the_results": {"notes": ["The bands are r²SCAN's, corrected by a fit to HSE06's own levels at 46 k-points. Near the edges the fit misses a point that is left out of it by about 4 meV, on average.", "The bands have a gap of 1.83 eV, against a gap of 1.52 eV in r²SCAN with spin–orbit coupling.", "Within 0.3 eV of their bottom, the conduction bands have minima at a point near k = (0, 0.04, 0.48) (2 valleys). Here k is in the reciprocal axes of the conventional cell. Valleys with a barrier of under 15 meV between them count as one. Where two bands cross, the interpolation can make the crossing look like a valley.", "The sums count the calculated bands' states within 1.2 eV of the band edges, with BoltzTraP2's limit on the Fermi function's argument (fd._FD_XMAX) set to 60. For the second set, our script finds the mean squared velocity at each energy in bins of 0.005 meV, on up to eight randomly shifted k-meshes.", "BoltzTraP2 interpolated the bands from 989 k-points that symmetry leaves distinct, and misses further points near the edges by about 1 meV. The crystal's lattice planes lie up to 9.1 Å apart, so each k-point near a band edge was put on a line of 12 across the zone, at right angles to those planes. As a check, the sums were repeated with lines of half as many, and with a Fourier series that is smoother from one line to the next, each time with other random shifts. That changes the given tables of Seebeck coefficients and conductivities by 3% or less, with a coefficient's size taken as at least 86 μV/K and at most 500. The values along an axis are null wherever it conducts under 2% as well as the best, since the fit's errors of a few meV can exceed the bands' own dispersion along it.", "The undoped values hang on the gap, and the coefficient above all on the assumption that electrons and holes have the same relaxation time. At 900 K they hold only for a perfect crystal, since a real one's defects can outnumber so few carriers. At 300 and 600 K so few carriers cross the gap that they aren't given.", "The values without an axis are for grains of all orientations side by side. In so low a symmetry the axes are the conductivity's principal ones, which are found anew at each doping and temperature. It can conduct under 5% as well along the third as it does at best, so the coefficient there is of little use."]}, "run_times": {"this_property": ["r²SCAN single point, 2 runs (10 atoms): 6 s (40 k-points) and 15 s (144 k-points) on 4 vCPUs (AMD EPYC).", "r²SCAN single point with band energies (10 atoms, 40 k-points, bands at 96 k-points): 7 s on 16 vCPUs (AMD EPYC).", "r²SCAN single point with band energies (10 atoms, 40 k-points, bands at 27 k-points): 10 s on 4 vCPUs (AMD EPYC).", "r²SCAN+SOC single point with band energies, 8 runs (10 atoms, 40 k-points): from 7 s (bands at 12 k-points) to 86 s (bands at 148 k-points) on 16 vCPUs, summing to 4.5 min.", "Gaussian-process model of a hybrid's correction to the bands, 3 runs: 2 s each on 4 vCPUs (AMD EPYC), summing to 6 s.", "HSE06+SOC single point with band energies, 2 runs (10 atoms, 18 k-points, light settings): 2.1 min (bands at 17 k-points) and 2.2 min (bands at 21 k-points) on 16 vCPUs (Intel Xeon).", "r²SCAN+SOC single point with band energies, 4 runs (10 atoms, 40 k-points, bands at 131 k-points): 38 to 41 s each on 16 vCPUs (Intel Xeon), summing to 2.6 min.", "BoltzTraP2, band interpolation and Boltzmann transport, 3 runs (10 atoms, 7 bands): from 23 s to 29 s (both of those: 989 irreducible k-points) on 4 vCPUs (AMD EPYC), summing to 80 s.", "BoltzTraP2, band interpolation and search for valleys (10 atoms, 7 bands, 471 irreducible k-points): 14 s on 4 vCPUs (AMD EPYC).", "Together these used 3.2 vCPU-hours."]}}